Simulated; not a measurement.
{"formula": "SrAs2O6", "space_group": "P-31m", "property": "Seebeck coefficient against doping and temperature", "of": {"carriers": "holes"}, "method": {"name": "Boltzmann equation at a constant relaxation time, on HSE06's bands with spin–orbit coupling", "program": "The DFT code and BoltzTraP2 26.3.1", "known_error": "In our only tests with gaps over 1 eV in r²SCAN, on three oxides and TiCoSb, whose gaps reach 2.2 eV, it fell short of all 14 measured coefficients, typically by a third. Our tests had bands that were fitted to HSE06's levels at fewer k-points."}, "notes": ["Each mass is that of one parabolic band with as many holes and the same conductivity or Seebeck coefficient.", "The values without an axis are for grains of all orientations side by side.", "While one sign of carrier conducts, the coefficient depends on how the relaxation time changes with energy, and not on its length. The second set of values has scattering in proportion to the density of states, which in doped crystals missed measurements by more, nearly always falling short, and sometimes had the wrong sign.", "Doping only moves the Fermi level in the static crystal's bands, which is crude at 10²¹ per cm³. Phonon drag and polarons are left out, and whether the crystal can be so doped or so heated isn't calculated.", "The remaining notes are on the crystal's structure and ground state.", "The gap in r²SCAN is typically 20 to 30% too narrow, by our tests."], "caution": "Some of these results are doubtful; see the notes after them.", "structure": {"cell": {"a": 4.871, "c": 5.461}, "sites": [["Sr", "1a", 0, 0, 0], ["As", "2d", "1/3", "2/3", 0.5], ["O", "6k", 0.3829, 0, 0.31]], "relaxed_in": "r²SCAN", "starting_structure": "a calculated one from the Materials Project"}, "values": {"net_doping_per_cm3": [1e+18, 1e+19, 1e+20, 1e+21], "seebeck_coefficient_microvolt_per_K": {"300 K": [828, 630, 432, 238], "600 K": [887, 689, 491, 292], "900 K": [918, 719, 521, 322]}, "seebeck_coefficient_with_scattering_by_density_of_states_microvolt_per_K": {"300 K": [785, 587, 389, 199], "600 K": [872, 674, 475, 279], "900 K": [918, 720, 522, 325]}, "seebeck_coefficient_by_axis_microvolt_per_K": {"a": {"300 K": [838, 639, 442, 249], "600 K": [897, 699, 500, 302], "900 K": [924, 726, 528, 329]}, "c": {"300 K": [809, 611, 413, 215], "600 K": [861, 663, 464, 265], "900 K": [896, 698, 499, 301]}}, "conductivity_over_relaxation_time_1e18_per_ohm_m_s": {"300 K": [0.0048, 0.048, 0.48, 4.6], "600 K": [0.0035, 0.035, 0.35, 3.4], "900 K": [0.0028, 0.028, 0.28, 2.7]}, "conductivity_over_relaxation_time_by_axis_1e18_per_ohm_m_s": {"a": {"300 K": [0.0048, 0.048, 0.48, 4.6], "600 K": [0.0038, 0.038, 0.38, 3.7], "900 K": [0.0032, 0.031, 0.31, 3.1]}, "c": {"300 K": [0.0047, 0.047, 0.47, 4.4], "600 K": [0.0028, 0.028, 0.28, 2.7], "900 K": [0.002, 0.02, 0.2, 1.9]}}, "fermi_level_below_the_valence_band_top_eV": {"300 K": [-0.19, -0.13, -0.07, -0.01], "600 K": [-0.44, -0.32, -0.2, -0.08], "900 K": [-0.7, -0.52, -0.34, -0.16]}, "conductivity_mass_in_electron_masses": {"300 K": [5.9, 5.9, 5.9, 6.2], "600 K": [8.1, 8.1, 8.1, 8.3], "900 K": [10, 10, 10, 10]}, "seebeck_mass_in_electron_masses": {"300 K": [13, 13, 13, 13], "600 K": [11, 11, 11, 10], "900 K": [8.9, 8.9, 8.9, 8.7]}, "highest_power_factor_over_relaxation_time_1e10_W_per_m_K2_s": {"300 K": 26, "600 K": 29, "900 K": 28}, "doping_at_that_power_factor_per_cm3": {"300 K": 1e+21, "600 K": 1e+21, "900 K": 1e+21}, "seebeck_coefficient_at_that_power_factor_microvolt_per_K": {"300 K": 238, "600 K": 292, "900 K": 322}, "gap_of_these_bands_eV": 5.59}, "ground_state": {"method": "r²SCAN", "program": "dft", "energy_above_hull_meV_per_atom": 0, "magnetic_order": "none"}, "notes_on_the_results": {"notes": ["The holes are so heavy that they may hop rather than move in bands, which the calculation assumes.", "HSE06's levels were calculated at every k-point. A rough fit to them, from r²SCAN's bands, served only to choose the first of those k-points.", "The bands have a gap of 5.59 eV, against a gap of 4.41 eV in r²SCAN with spin–orbit coupling.", "Within 0.3 eV of their top, the valence bands have maxima at a point near k = (0.17, 0.17, 0.04) (one valley), at a point near k = (0.56, −0.13, 0.47) (6 valleys, 0.05 eV lower), at a point near k = (0.29, −0.14, 0.15) (6 valleys, 0.09 eV lower), at a point near k = (0.67, −0.33, 0.01) (2 valleys, 0.17 eV lower) and further off at other points. Here k is in the reciprocal axes of the conventional cell. Valleys with a barrier of under 15 meV between them count as one. Where two bands cross, the interpolation can make the crossing look like a valley.", "The sums count the calculated bands' states within 1.2 eV of the band edges, with BoltzTraP2's limit on the Fermi function's argument (fd._FD_XMAX) set to 60. For the second set, our script finds the mean squared velocity at each energy in bins of 0.005 meV, on up to eight randomly shifted k-meshes.", "BoltzTraP2 interpolated the bands from 123 k-points that symmetry leaves distinct, and misses further points near the edges by about 4 meV. As a check, the sums were repeated with those further points in the interpolation, with other random shifts. That changes the given tables of Seebeck coefficients and conductivities by 3% or less, with a coefficient's size taken as at least 86 μV/K and at most 500.", "The highest power factor is sought among the dopings of 10¹⁷ to 10²¹ per cm³ that give the coefficient the carriers' own sign, and leave the Fermi level within 0.5 eV of the gap. At 300, 600 and 900 K it is still rising at one of those limits."]}, "run_times": {"this_property": ["r²SCAN+SOC single point with band energies, 2 runs (9 atoms, 96 k-points): 10 s (bands at 55 k-points) and 12 s (bands at 86 k-points) on 16 vCPUs (AMD EPYC).", "r²SCAN+SOC single point with band energies, 3 runs (9 atoms, 96 k-points): from 14 s (bands at 6 k-points) to 18 s (bands at 13 k-points) on 4 vCPUs (AMD EPYC), summing to 48 s.", "Gaussian-process model of a hybrid's correction to the bands, 3 runs: 1 to 2 s each on 4 vCPUs (AMD EPYC), summing to 5 s.", "HSE06+SOC single point with band energies, 4 runs (9 atoms, 4×4×4 k-mesh, light settings): from 76 s (bands at 13 k-points) to 4.5 min (bands at 148 k-points) on 16 vCPUs, summing to 8.6 min.", "BoltzTraP2, band interpolation and Boltzmann transport, 2 runs (9 atoms, 9 bands): 26 s (163 irreducible k-points) and 27 s (123 irreducible k-points) on 4 vCPUs (AMD EPYC).", "BoltzTraP2, band interpolation and search for valleys (9 atoms, 9 bands, 123 irreducible k-points): 4 s on 4 vCPUs (AMD EPYC).", "Together these used 2.5 vCPU-hours."]}}